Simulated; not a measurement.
{"step": "CH2CCHC* → CHCCHC* + H*", "face": "Co(0001)", "about": "Part of a network of reactions for the thermal atomic layer deposition of Co on itself. The slab was cut from the crystal at rev-vdW-DF2's lattice (a = 2.478, c = 4.003 Å), and is 6.0 Å thick, with its lowest 50% of atoms held. It's a magnet in rev-vdW-DF2, with up to 1.7 μB on an atom, and the learned potentials that proposed its structures take no spin. In rev-vdW-DF2's tests of this slab with Cl, CO and an adatom, a finer k-mesh than the energies' moved an energy of adsorption by up to 0.02 eV (1.2%), a wider cell (where the site was the same) by 0.01 eV (0.7%), and more held layers by 0.02 eV (0.9%), where the percentages are of those energies' mean size. r²SCAN+rVV10 makes the clean slab a stronger magnet than rev-vdW-DF2 does (1.80 μB an atom against 1.67), and can stand apart on it: counted from CH₄ and H₂, it puts a C atom 0.67 eV higher, against at most 0.13 on the pure metals without spin.", "method": "Plane-wave PAW DFT in our DFT code. rev-vdW-DF2 made the structures and vibrations, from starts that learned potentials proposed, and r²SCAN+rVV10, optB88-vdW and RPBE are single points on those structures. optB88-vdW is close kin to rev-vdW-DF2, so their agreement shows little, and RPBE has no dispersion, so it binds large fragments too weakly. A star marks what is adsorbed. Each fragment is alone in its cell on a clean face, where a film that grows is crowded and rough. Energies are electronic, with no zero-point energy unless they say so. The slab is Co64, with its lowest 32 atoms held, in a cell of 0.85 nm² by 22.5 Å, with a dipole correction. Its k-mesh is 2×2 shifted for structures and 3×3 shifted for energies, which are extrapolated from a Gaussian smearing of 0.2 eV. Each energy had a search for lower electronic states. rev-vdW-DF2's also tested for a magnet, and the other methods have spin only where it found one. Wavenumbers are with the slab held still, so by the reduced mass the stretch of a bond to one of its atoms is too low, by up to about half where that atom is much the lighter. Reactants and products are each at their lowest found, and apart, from runs that aren't among those timed here. Atoms count as bonded within 1.22 times the sum of their covalent radii plus 0.1 Å, and hollows of different stacking aren't told apart.", "search": "The learned potential PET-MAD began 18 scans and 40 guesses with the bonds half made, and refined the lowest, which it also tried at 24 other places. Another learned potential climbed from 32 copies of the lowest tops. DFT tried 3 of the lowest paths, and a lower one may exist. Moves between sites and conformers are taken to be faster than the step. One calculator jumped between all these structures, which is the likely cause of any warning on its trajectory's energy.", "known_errors": ["Against 15 barriers of small molecules on Ru, Rh, Ir and NiAl, derived from measurements (three are those of functionals that match molecular beams, one of them RPBE), the mean absolute error was 0.41 eV (46% of the mean size) in rev-vdW-DF2, 0.50 (55%) in r²SCAN+rVV10, 0.35 (39%) in optB88-vdW and 0.16 (18%) in RPBE. On average rev-vdW-DF2 put the 7 from the gas 0.56 eV (77%) too low, the 5 splittings on the surface 0.29 eV (31%) too low and the 3 recombinations 0.28 eV (22%) too high. In rev-vdW-DF2, 29 differences between them of over 0.2 eV (0.87 on average) were 58% off, and 86% had the right sign. So rev-vdW-DF2 missed our pass mark (0.2 eV and 25%, with differences under 50% off and 85% right in sign). RPBE met it. Trends between faces are barely tested. No measured case had a halogen, a precursor or a large ligand, or was on Mo or a silicide.", "A random 162 steps were searched again on PET-MAD alone, about three times as hard and from another seed. In rev-vdW-DF2 its top was over 0.1 eV lower (about 14% of a typical barrier) in 24, and that much higher in 11. Only 10 of the lower ones were converged saddles that lead to the products, and those were at most 0.5 eV lower.", "As a test of the program alone, VASP made r²SCAN+rVV10 single points on the same structures for 1099 steps of smaller fragments without spin. Its barriers differed from our DFT code's by a mean 0.004 eV (0.6% of their mean size), and by at most 0.03."], "outcome": "The top is a saddle that was converged on DFT's forces, with a negative curvature along its mode. DFT relaxations from its two sides gave the structures before and after it. Those could stop at 0.05 eV/Å, so either may be a shelf and no true minimum.", "top_above_the_reactants_eV": {"rev-vdW-DF2": 0.4, "r²SCAN+rVV10": 0.31, "optB88-vdW": 0.55, "RPBE": 0.55, "range": "0.24 eV, 53% of their mean size (0.24 eV without RPBE)"}, "reaction_energy_eV": {"rev-vdW-DF2": -0.46, "r²SCAN+rVV10": -0.63, "optB88-vdW": -0.33, "RPBE": -0.32, "range": "0.31 eV, 71% of their mean size (0.30 eV without RPBE)", "signs": "agree"}, "rates": {"about": "By transition-state theory, at kT/h over the highest in free energy of the top and the two sides, with no tunnelling, diffusion or count of equivalent paths. Where two fragments meet, a constant is per site, and is to be multiplied by both coverages. The adsorbate's atoms vibrate harmonically on a rigid slab, with imaginary modes and those under 50 cm⁻¹ raised to that, which understates the entropy of what is loosely bound.", "°C": [200, 300, 400], "forward": {"rev-vdW-DF2_zero_point_change_to_the_top_eV": -0.16, "rev-vdW-DF2_prefactor_over_the_top_at_300_°C_per_s": "6.3e+12", "log10_rate_constant_per_s": {"rev-vdW-DF2": [10.1, 10.7, 11.0], "r²SCAN+rVV10": [11.1, 11.4, 11.7], "optB88-vdW": [8.5, 9.3, 9.9], "RPBE": [8.5, 9.3, 9.9], "range": [2.6, 2.1, 1.8], "range_without_RPBE": [2.6, 2.1, 1.8]}}, "backward": {"rev-vdW-DF2_zero_point_change_to_the_top_eV": -0.03, "rev-vdW-DF2_prefactor_over_the_top_at_300_°C_per_s": "1.1e+13", "log10_rate_constant_per_s": {"rev-vdW-DF2": [4.2, 5.8, 6.9], "r²SCAN+rVV10": [3.3, 5.1, 6.3], "optB88-vdW": [3.9, 5.6, 6.7], "RPBE": [4.0, 5.7, 6.8], "range": [0.9, 0.7, 0.6], "range_without_RPBE": [0.9, 0.7, 0.6]}}}, "in_rev-vdW-DF2": {"apart": {"CH2CCHC*": "C to 3 Co (×2); C to 1 Co (×2)", "CHCCHC*": "C to 3 Co (×3); C to 1 Co", "H*": "H to 3 Co"}, "along_the_path": {"before": {"eV_against_the_top_on_the_structures_mesh": -0.15, "parting_C5–H7_Å": 1.12, "bonded": "C to 3 Co; C to 1 Co (×2); C to 2 Co"}, "top": {"eV_against_the_top_on_the_structures_mesh": 0.0, "parting_C5–H7_Å": 1.39, "bonded": "C to 3 Co (×3); C to 1 Co; H to 1 Co"}, "after": {"eV_against_the_top_on_the_structures_mesh": -0.78, "parting_C5–H7_Å": 2.72, "bonded": "C to 3 Co (×3); C to 1 Co; H to 3 Co"}}, "at_the_top": {"bonds_to_the_slab_Å": {"C1–Co(s)": [1.84, 1.88, 1.94], "C2–Co(s)": [2.06], "C4–Co(s)": [1.92, 1.99, 2.19], "C5–Co(s)": [2.07, 2.13, 2.14], "H7–Co(s)": [1.69]}, "own_bonds_Å": {"C1–C2": 1.43, "C2–H3": 1.1, "C2–C4": 1.43, "C4–C5": 1.41, "C5–H6": 1.1, "C5–H7": 1.39}, "bader_charge_e": -1.14, "bader_charges_e": {"C1": -0.5, "C2": -0.04, "H3": 0.07, "C4": -0.36, "C5": -0.34, "H6": 0.09, "H7": -0.06}, "work_function_eV": {"clean": 5.21, "with_it": 4.57}, "d_band_centre_of_the_bonded_atoms_when_clean_eV": -1.39, "moment_of_the_cell_μB": {"clean": 106.89, "with_it": 103.25}, "largest_move_of_a_slab_atom_Å": 0.13, "wavenumbers_cm-1": "666i 210 240 261 342 409 413 491 509 587 775 789 805 930 1032 1117 1237 1367 1416 3017 3024", "structure_Å": "C1 0.00 0.00 1.21; C2 0.84 -0.83 2.01; H3 1.44 -0.47 2.86; C4 1.02 -2.11 1.40; C5 1.19 -3.50 1.58; H6 1.02 -3.96 2.56; H7 2.40 -4.09 1.24; Co(s) -1.27 -0.73 0.03; Co(s) 1.33 -0.73 0.01; Co(s) 0.02 1.46 0.08; Co(s) -0.06 -2.92 0.04; Co(s) 2.59 -2.87 0.09; Co(s) 1.25 -5.00 0.07"}}, "run_times": ["a search for a fragment's poses with the learned potential PET-MAD (71 atoms): 509 s on 16 vCPUs (Intel Xeon).", "a search for a step's saddles with the learned potential PET-MAD (71 atoms): 847 s on 16 vCPUs (Intel Xeon).", "rev-vdW-DF2 search for a saddle and its ends in our DFT code, with the learned potential PET-MAD choosing the steps, 2 runs (71 atoms): 489 to 1,302 s each on 16 vCPUs (AMD EPYC, Intel Xeon).", "rev-vdW-DF2 relaxation of a slab in our DFT code (64 atoms): 82 s on 16 vCPUs (Intel Xeon).", "rev-vdW-DF2 single point on a slab in our DFT code, with a search for lower electronic states, 3 runs (64 to 71 atoms): 138 to 658 s each on 16 vCPUs (Intel Xeon).", "r²SCAN+rVV10 single point on a slab in our DFT code, with a search for lower electronic states, 2 runs (64 to 71 atoms): 241 to 336 s each on 16 vCPUs (AMD EPYC).", "optB88-vdW single point on a slab in our DFT code, with a search for lower electronic states, 2 runs (64 to 71 atoms): 155 to 277 s each on 16 vCPUs (AMD EPYC, Intel Xeon).", "RPBE single point on a slab in our DFT code, with a search for lower electronic states, 2 runs (64 to 71 atoms): 124 to 154 s each on 16 vCPUs (AMD EPYC, Intel Xeon).", "searches for saddles and their ends with a learned potential, and not DFT (71 atoms): 7 s on one shared H100.", "rev-vdW-DF2 force constants of an adsorbate by finite differences in our DFT code, 2 runs (71 atoms): 400 to 747 s each on 16 vCPUs (AMD EPYC, Intel Xeon)."]}